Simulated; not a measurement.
{"formula": "SrAg2F11", "space_group": "I4/mcm", "property": "relaxed structure and formation energy", "method": {"name": "r²SCAN", "program": "dft", "known_error": "On oxides and halides in our tests, it missed measured formation enthalpies by 0.07 eV per atom and volumes by 1% on average. Its competing phases and elements may have used any of our builds. Put on one zero, their energies agreed within 0.13 meV per atom in nine of ten, but about one magnetic run in fifty ended in another state."}, "notes": ["A learned potential took the relaxation's first steps, and DFT finished it. No distortion of lower symmetry was looked for, except any that an order of spins or orbitals brings, so the crystal may be unstable against one.", "The hull is built from a list of measured and predicted phases of these elements, in the same method. Most of those were relaxed by a learned potential and then loosely by DFT, which in a few left the potential's cell as it was.", "In our tests the cohesive energies of 22 transition metals missed by 0.4 eV per atom on average, and a compound carries its elements' errors in proportion.", "A label such as F1 counts that element's sites, in the structure's order.", "The formation energy is relative to fcc Ag, fcc Sr (ferromagnetic in r²SCAN, unlike the real metal; the moments lower that metal by about 8 meV per Sr atom) and F₂ molecules.", "Our list of phases has no other structure of this formula, so none was compared.", "Where the moments lie on non-metals, the gap in r²SCAN can be far narrower than a hybrid functional's.", "r²SCAN can choose the wrong magnetic order, or give one to a crystal that really has none."], "structure": {"cell": {"a": 9.076, "c": 10.509}, "sites": [["Ag", "8h", 0.1614, 0.6614, 0], ["Sr", "4a", 0, 0, 0.25], ["F", "4d", 0, 0.5, 0], ["F", "8h", 0.3122, 0.8122, 0], ["F", "32m", 0.0598, 0.2314, 0.3709]], "relaxed_in": "r²SCAN", "before_relaxation": {"source": "a calculated one from the Alexandria database", "space_group": "I4/mcm", "cell": {"a": 9.242, "c": 10.666}, "sites": [["Ag", "8h", 0.1635, 0.6635, 0], ["Sr", "4a", 0, 0, 0.25], ["F", "4d", 0, 0.5, 0], ["F", "8h", 0.3156, 0.8156, 0], ["F", "32m", 0.0609, 0.2298, 0.3695]]}}, "values": {"formation_energy_eV_per_atom": -1.583, "energy_above_hull_meV_per_atom": 37, "cohesive_energy_eV_per_atom": 2.81, "band_gap_eV": 0.79, "gap_is_direct": false, "least_direct_gap_eV": 0.86, "density_g_per_cm3": 3.93, "volume_Å3_per_atom": 15.46, "magnetic_order": "antiferromagnetic", "kind_of_order_is_decided_in_this_method": true, "net_moment_μB_per_formula_unit": 0.0, "dimensions_of_bonding": 3, "is_polar": false, "nearest_neighbours_Å": {"Ag–F": 1.91, "Sr–F": 2.51}, "neighbours": {"Ag": "6 F (4 at 1.91, 1 at 1.94 and 1 at 2.07 Å) [AgF₆ octahedron]", "Sr": "8 F at 2.51 Å", "F1": "2 Ag at 2.07 Å (180° apart)", "F2": "1 Ag at 1.94 Å", "F3": "1 Ag at 1.91 Å and 1 Sr at 2.51 Å"}, "lowest_mixture_of_other_formulas": [{"formula": "SrAg2F8", "space_group": "I-4", "share_of_atoms": 0.786, "formation_energy_eV_per_atom": -2.049, "structure_is_by_analogy": true}, {"formula": "F2", "space_group": "C2/c", "share_of_atoms": 0.214, "formation_energy_eV_per_atom": -0.048, "structure_is_from": "the Materials Project"}], "energy_above_that_mixture_meV_per_atom": 37}, "notes_on_the_results": {"notes": ["Through its 6 F, Ag shares corners with 1 Ag (Ag–F–Ag 180°) and 4 Sr. Through its 8 F, Sr shares corners with 8 Ag.", "The band gap is indirect, from the zone-boundary point k = (0.5, 0, 0.5) to Γ. The least direct gap lies at a point near k = (0.74, 0.26, 0.02). Here k is in the reciprocal axes of the conventional cell."]}, "run_times": {"relaxation_and_ground_state": ["The learned potential PET-MAD, first guess at the structure, which DFT may not use (28 atoms): 14 s on 4 vCPUs (AMD EPYC).", "r²SCAN single point, 5 runs (28 atoms): from 10 s (3×3×3 k-mesh, light settings) to 26 s (32 k-points, spin-polarised, light settings) on 4 vCPUs (AMD EPYC), summing to 1.7 min.", "r²SCAN single point, 6 runs (spin-polarised): from 16 s (56 atoms, 16 k-points, light settings) to 23 s (28 atoms, 5×5×5 k-mesh) on 16 vCPUs (AMD EPYC), summing to 1.9 min.", "r²SCAN relaxation (28 atoms, 75 k-points, spin-polarised, 5 steps): 26 s on 16 vCPUs (AMD EPYC).", "r²SCAN single point, 2 runs (28 atoms, 3×3×3 k-mesh, spin-polarised, light settings): 90 s to 2.5 min each on 4 vCPUs (AMD EPYC).", "r²SCAN single point with band energies, 3 runs (28 atoms, 5×5×5 k-mesh, spin-polarised): from 37 s (bands at 36 k-points) to 65 s (bands at 89 k-points) on 16 vCPUs (AMD EPYC), summing to 2.4 min.", "Together these used 1.7 vCPU-hours."]}}